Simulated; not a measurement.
{"formula": "BaSrInWO6", "space_group": "C2/c", "property": "electric field gradients and quadrupole couplings", "method": {"name": "r²SCAN+U (U = 3 eV on W)", "program": "dft", "known_error": "In our tests on 74 crystals, none a known magnet or with a U, 83 quadrupole couplings lay typically 10% from the measured ones, but small ones can be far off, and in four salts with nearly degenerate d orbitals Fe's Mössbauer splittings were mostly 1.6 to 3 times too large."}, "notes": ["The gradients are for atoms at rest. Vzz is the tensor's principal value of largest size. A coupling is the size of eQVzz/h, for the isotope's tabulated quadrupole moment Q (Stone, IAEA, INDC(NDS)-0833, 2021). A site's number counts its element's sites in the structure's order.", "Spin–orbit coupling is left out, which can move the gradients at and beside In and W. In our tests it moved some heavy elements' by next to nothing, and Bi's in Bi₂Se₃ by over half.", "We haven't compared a gradient at W with measurement, so the known error doesn't cover it.", "The gradients are those of the magnetic state, whose order, uneven filling of the orbitals or slight distortion can give a site a gradient or an asymmetry that the structure's symmetry forbids. Where it makes a site's atoms differ, the largest is given. An NQR line leaves out the hyperfine field of that order, which would split it.", "The remaining notes are on the crystal's structure and ground state.", "The gap in r²SCAN+U may be too narrow, but a U on Mo or W can also open a gap in a crystal that is really a metal.", "The magnetic orders were compared without spin–orbit coupling, which is strong on W, and can change which is lowest.", "r²SCAN+U can choose the wrong magnetic order, or give one to a crystal that really has none.", "A U can give moments to a compound with one d electron that really has none, as it does the metal SrVO₃, and VO₂, whose ions really pair."], "caution": "Some of these results are doubtful; see the notes after them.", "values": {"sites": {"Ba": {"Vzz_1e21_V_per_m2": 3.14, "asymmetry": 0.94, "isotope": "137Ba", "quadrupole_coupling_size_MHz": 17.9, "highest_NQR_line_MHz": 10.2}, "Sr": {"Vzz_1e21_V_per_m2": -6.77, "asymmetry": 0.54, "isotope": "87Sr", "quadrupole_coupling_size_MHz": 49.9, "highest_NQR_line_MHz": 8.12}, "In": {"Vzz_1e21_V_per_m2": 4.19, "asymmetry": 0.14, "Vzz_axis": "towards a neighbouring O", "isotope": "115In", "quadrupole_coupling_size_MHz": 78.3, "highest_NQR_line_MHz": 13.0}, "W": {"Vzz_1e21_V_per_m2": 5.62, "asymmetry": 0.37}, "O1": {"Vzz_1e21_V_per_m2": 6.25, "asymmetry": 0.48, "isotope": "17O", "quadrupole_coupling_size_MHz": 3.87, "highest_NQR_line_MHz": 1.12}, "O2": {"Vzz_1e21_V_per_m2": 6.32, "asymmetry": 0.47, "isotope": "17O", "quadrupole_coupling_size_MHz": 3.91, "highest_NQR_line_MHz": 1.13}, "O3": {"Vzz_1e21_V_per_m2": 3.11, "asymmetry": 0.06, "isotope": "17O", "quadrupole_coupling_size_MHz": 1.93, "highest_NQR_line_MHz": 0.578}}}, "structure": {"cell": {"a": 8.242, "b": 8.125, "c": 8.25, "beta": 90.02}, "sites": [["Ba", "4e", 0, 0.5062, 0.25], ["Sr", "4e", 0, 0.0084, 0.25], ["In", "4c", 0.25, 0.25, 0], ["W", "4d", 0.25, 0.25, 0.5], ["O", "8f", 0.008, 0.2249, 0.5339], ["O", "8f", 0.2151, 0.2422, 0.2578], ["O", "8f", 0.2324, 0.4841, 0.4989]], "relaxed_in": "r²SCAN+U (U = 3 eV on W)", "starting_structure": "a calculated one from the Alexandria database"}, "ground_state": {"method": "r²SCAN+U", "program": "dft", "energy_above_hull_meV_per_atom": 41, "magnetic_order": "antiferromagnetic"}, "notes_on_the_results": {"notes": ["Among the atoms of In, Vzz lies along 2 different directions.", "By Löwdin's projections, In's p orbital along the axis of Vzz holds 0.41 electrons, and the two across it 0.42 each on average. These counts move charge from anions to cations, so they compare only between sites with like neighbours, and to about 0.03 electron. In our tests an imbalance of under 0.2 electron followed the gradient poorly.", "Where the asymmetry is near 1, Vzz's sign and axis say little.", "The remaining notes are on the crystal's structure and ground state.", "The crystal's relaxation began in space group P-1 with 20 atoms in the primitive cell, and ended within 0.03 Å of the higher symmetry of space group C2/c.", "The electrons with a U may settle in several states, and this is the lowest that a search found in this cell."]}, "run_times": {"this_property": ["r²SCAN+U single point with electric field gradients (20 atoms, 150 k-points, spin-polarised): 60 s on 16 vCPUs (AMD EPYC).", "r²SCAN+U single point (20 atoms, 150 k-points, spin-polarised): 77 s on 16 vCPUs (AMD EPYC).", "Together these used 37 vCPU-minutes."]}}